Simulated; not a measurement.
{"formula": "Zr2NiAs", "space_group": "Amm2", "property": "orbital make-up of the electronic states", "method": {"name": "r²SCAN, with Löwdin's projections of the states", "program": "our DFT code", "known_error": "In our tests on 61 crystals, our DFT code and VASP agreed within 0.05 eV on a centre and 1 point on a share nine times in ten, but another choice of orbitals often changes a share by 10 to 60% of itself, and typically moves a centre by 0.1 eV, or by 0.3 for an early metal's d and 0.7 for a metal's p."}, "notes": ["Our DFT code projects the states on free atoms' orbitals, made orthogonal by Löwdin's method, and our own script averages over energy, so counts and shares are approximate.", "A shell's centre is the mean energy of the middle 80% of its filled states, over all its element's atoms, and its marks are the means around their 10% and 90% points. Its count includes its share of the bonds, so a formally empty shell has one too.", "Energies are from the Fermi level, and states are counted down to −12 eV, or −17 for Zr 4d, As 4s and As 4p. A shell may have gaps between its marks, so its centre is a mean and needn't be a level. Weight in a distant band can pull a mark far out, and the centre too.", "Densities of states are of both spins, and are converged to about 5%, except beside narrow peaks and in dips. Those at the Fermi level are averaged over about 0.1 eV, so beside a steep edge they take in its tail.", "The rest of the states lies in shells that aren't named, such as most elements' outer s, or in no orbital, as between the atoms. Most metals' empty p shells aren't projected on, so their neighbours' counts and shares take in part of that weight."], "structure": {"cell": {"a": 3.758, "b": 3.714, "c": 10.1}, "sites": [["Zr", "2a", 0, 0, 0], ["Zr", "2b", 0.5, 0, 0.2961], ["Ni", "2a", 0, 0, 0.7263], ["As", "2b", 0.5, 0, 0.5766]], "relaxed_in": "r²SCAN", "starting_structure": "a calculated one from the Alexandria database"}, "values": {"filled_shells": {"Zr 4d": {"electrons_per_atom": 3.1, "centre_eV": -2.13, "lower_mark_eV": -5.8, "upper_mark_eV": -0.3}, "Ni 3d": {"electrons_per_atom": 8.8, "centre_eV": -2.1, "lower_mark_eV": -3.3, "upper_mark_eV": -0.9}, "As 4s": {"electrons_per_atom": 1.5, "centre_eV": -12.14, "lower_mark_eV": -12.7, "upper_mark_eV": -9.7}, "As 4p": {"electrons_per_atom": 3.8, "centre_eV": -4.3, "lower_mark_eV": -5.8, "upper_mark_eV": -1.6}}, "states_at_the_fermi_level_per_eV_per_atom": 0.72, "mean_states_per_eV_per_atom_in_ranges_from_the_fermi_level": {"−1.5 to 0 eV": 0.82, "−0.3 to 0 eV": 0.99, "0 to 0.3 eV": 0.61, "0 to 1.5 eV": 0.54}, "shares_at_the_fermi_level_percent": {"Zr 4d": 66, "Ni 3d": 23, "As 4p": 2, "the rest": 9}, "states_at_the_fermi_level_per_eV_per_atom_of_its_element": {"Zr 4d": 0.96, "Ni 3d": 0.65, "As 4s": 0.01, "As 4p": 0.045}}, "ground_state": {"method": "r²SCAN", "program": "our DFT code", "energy_above_hull_meV_per_atom": 28, "magnetic_order": "none"}, "notes_on_the_results": {"notes": ["Within 1.5 eV of the Fermi level the density of states, per eV and atom and averaged over about 0.1 eV, is highest (1.26) at −0.35 eV. It stays above half of that from −0.62 to +0.08 eV. Within 1.5 eV of the Fermi level it is lowest (0.35) at +1.35 eV.", "The remaining notes are on the crystal's structure and ground state.", "The crystal lies 28 meV per atom above another structure of this formula, one built by analogy with a form of Zr₂NiP, in space group P2_1/m."]}, "run_times": {"this_property": ["Our DFT code, r²SCAN single point with density of states (4 atoms, 10×10×10 k-mesh, 6,498-point k-mesh for the density of states): 28 s on 16 vCPUs (AMD EPYC)."]}}